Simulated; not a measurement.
{"formula": "Rb3Cu2CoF9", "space_group": "C2", "property": "Bader charges", "method": {"name": "r²SCAN+U (U = 3 eV on Cu and 2.3 eV on Co), with Bader's analysis of the density", "program": "our DFT code", "known_error": "In our tests on over 100 crystals, our DFT code's and VASP's mean charges of an element differed by 0.01 e in the median, and by about 0.3 e at most, in perchlorates, where our DFT code's match a calculation with all the electrons."}, "notes": ["A Bader charge is not an oxidation state: in a salt it's usually smaller, and in an alloy it also counts how the atoms share the space.", "Our own script averages the atoms' charges, and gives any maximum of the density on a bond between two like atoms of a non-metal or metalloid to those atoms.", "The remaining notes are on the crystal's structure and ground state.", "In our tests on five chlorides and bromides, the gap in r²SCAN with a U was up to 1.5 eV too narrow. We have tested no fluoride, whose gap may be several eV too narrow.", "r²SCAN+U can choose the wrong magnetic order, or give one to a crystal that really has none.", "Where Cu is beyond divalent, the gap and the moments can be false: r²SCAN with a U gave both to LaCuO₃, whose films are paramagnetic metals (Wang et al., arXiv:2504.07369, 2025).", "With a U, an order of the d orbitals can distort a crystal far more than it really does."], "values": {"mean_charges_e": {"Rb": 0.9, "Cu": 1.43, "Co": 1.55, "F": -0.79}, "mean_basin_volumes_Å3": {"Rb": 21.7, "Cu": 9.0, "Co": 9.1, "F": 13.1}}, "structure": {"cell": {"a": 9.974, "b": 5.888, "c": 7.148, "beta": 91.78}, "sites": [["Rb", "2a", 0, 0, 0], ["Rb", "4c", 0.168, 0.5137, 0.6689], ["Cu", "4c", 0.1631, 0.505, 0.1708], ["Co", "2b", 0, 0.0193, 0.5], ["F", "2a", 0, 0.4907, 0], ["F", "4c", 0.078, 0.7793, 0.3388], ["F", "4c", 0.0848, 0.2756, 0.33], ["F", "4c", 0.1727, 0.0152, 0.6655], ["F", "4c", 0.2409, 0.7216, 0.0122]], "relaxed_in": "r²SCAN+U (U = 3 eV on Cu and 2.3 eV on Co)", "starting_structure": "a calculated one from the Alexandria database"}, "ground_state": {"method": "r²SCAN+U", "program": "our DFT code", "energy_above_hull_meV_per_atom": 13, "magnetic_order": "antiferromagnetic"}, "notes_on_the_results": {"notes": ["The remaining notes are on the crystal's structure and ground state.", "The crystal's relaxation began in space group P-3m1 with 15 atoms in the primitive cell, and didn't keep that symmetry."]}, "run_times": {"this_property": ["Our DFT code, r²SCAN+U single point with Bader charges (30 atoms, 96 k-points, spin-polarised): 1.7 min on 16 vCPUs (Intel Xeon)."]}}